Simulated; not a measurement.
{"formula": "Fe4O5F3", "space_group": "P1", "property": "refractive index and optical absorption", "method": {"name": "r²SCAN+U by independent particles, moved to HSE06's gap, without excitons, local fields, phonons or spin–orbit coupling", "program": "dft", "known_error": "We have no test on magnets, and in our tests on 54 other crystals with direct gaps over 1.2 eV, it missed the refractive index measured below the gap by 3% on average."}, "notes": ["HSE06 can hold up moments and open a false gap in a compound that is really a metal, as many with one d electron or a mixed valence are.", "The onsets share the error of HSE06's gap. In our tests on 44 magnetic insulators of 3d metals, HSE06 missed the measured gap, mostly an edge of absorption, by 0.7 eV on average, and was usually too wide.", "Coordinates of k are in the reciprocal axes of the conventional cell.", "The remaining notes are on the crystal's structure and ground state.", "In our tests on oxides, the gap in r²SCAN with a U missed measured ones by 0.5 eV on average, and was about as often too wide as too narrow.", "r²SCAN+U can choose the wrong magnetic order, or give one to a crystal that really has none."], "caution": "Some of these results are doubtful; see the notes after them.", "structure": {"cell": {"a": 4.654, "b": 5.968, "c": 9.317, "alpha": 89.34, "beta": 85.74, "gamma": 89.21}, "sites": [["Fe", "1a", 0, 0, 0], ["Fe", "1a", 0.0025, 0.5045, 0.5139], ["Fe", "1a", 0.0125, 0.9912, 0.5096], ["Fe", "1a", 0.4546, 0.7538, 0.2364], ["Fe", "1a", 0.4787, 0.7526, 0.7307], ["Fe", "1a", 0.4996, 0.2524, 0.2576], ["Fe", "1a", 0.5494, 0.2353, 0.7687], ["Fe", "1a", 0.9715, 0.5, 0.0129], ["O", "1a", 0.1655, 0.758, 0.0942], ["O", "1a", 0.2015, 0.7446, 0.595], ["O", "1a", 0.2958, 0.4868, 0.3488], ["O", "1a", 0.2886, -0.004, 0.8572], ["O", "1a", 0.3074, 0.0142, 0.3475], ["O", "1a", 0.6809, 0.4939, 0.1625], ["O", "1a", 0.7016, 0.0117, 0.1543], ["O", "1a", 0.6978, 0.4916, 0.6597], ["O", "1a", 0.7044, -0.0027, 0.6533], ["O", "1a", 0.8197, 0.2419, 0.9152], ["F", "1a", 0.204, 0.2569, 0.1007], ["F", "1a", 0.2018, 0.2458, 0.6059], ["F", "1a", 0.2953, 0.4962, 0.8568], ["F", "1a", 0.7804, 0.7415, 0.9044], ["F", "1a", 0.8069, 0.751, 0.4033], ["F", "1a", 0.8066, 0.2497, 0.4094]], "relaxed_in": "r²SCAN+U (U = 2.5 eV on Fe)", "starting_structure": "a calculated one from the Materials Project"}, "values": {"refractive_index_at_long_wavelengths": 2.47, "electronic_permittivity": 6.08, "refractive_index_at_589_nm": 2.43, "refractive_index_at_589_nm_by_polarisation": {"at 31° from c": 2.07, "at 42° from a": 2.71, "at 28° from b": 2.57}, "birefringence_at_long_wavelengths": 0.687, "birefringence_at_589_nm": 0.642, "abbe_number": null, "onset_of_direct_absorption_at_1_per_μm_eV": 1.81, "onset_above_band_gap_eV": 0.41, "onset_of_direct_absorption_at_10_per_μm_eV": 1.83, "direct_absorption_at_589_nm_per_μm": 20, "efficiency_of_an_ideal_solar_cell_0.5_μm_thick_by_direct_absorption_percent": 19.5}, "ground_state": {"method": "r²SCAN+U", "program": "dft", "energy_above_hull_meV_per_atom": 74, "magnetic_order": "ferrimagnetic"}, "notes_on_the_results": {"notes": ["Every transition is moved up by 0.97 eV, which makes the least direct gap 1.81 eV, as in HSE06. The band gap in HSE06 is 1.40 eV, and without phonons nothing is absorbed between the two.", "The transition across r²SCAN+U's least direct gap, at a point near k = (0.45, −0.33, 0.46), is weak: its Kane energy 2|p|²/m is 0.02 eV, as a mean over polarisations. No transition at that point up to 3.0 eV higher has a mean Kane energy of 1 eV. But absorption is strong just above that gap, so the transition across the least direct gap doesn't describe the edge.", "The polarisations' onsets lie close together: their spread, from where one reaches 1 per μm to where all do, is 0.03 eV.", "Up to 9 eV, the mean ε₂, smoothed by 0.1 eV, has peaks of 6.2 at 1.9 eV and 6.1 at 4.6 eV.", "Light of 589 nm lies above the direct gap, so the index there is the real part of a complex one, which we haven't tested and which can change fast with the wavelength. The mean index doesn't rise from 656 nm to 486, where it is 3.44 and 2.12, so it has no Abbe number.", "Sunlight (AM1.5G) offers 32.9 mA/cm² above the band gap of 1.40 eV, of which a film 500 nm thick on a mirror, with no reflection at its front, absorbs 19.5 by direct transitions. With only the radiative loss of a perfect absorber with that gap, a film's efficiency would be 19.5%. With so indirect a gap a real film also absorbs with a phonon's help, as silicon does, and could be far more efficient. That is as uncertain as the absorption near the edge.", "The shift exceeds the gap that it corrects, so the strength of the absorption near the edge is uncertain. Where that absorption is strong, the index is uncertain too, even at long wavelengths. In a magnet one shift for all transitions is crude, and those within an ion's own shell, which colour many such crystals, are missing.", "The remaining notes are on the crystal's structure and ground state.", "Another structure of this formula, one from the Materials Project in space group Amm2, lies 8 meV per atom below the crystal."]}, "run_times": {"this_property": ["HSE06 single point with band energies (24 atoms, 30 k-points, bands at 9 k-points, spin-polarised): 92 s on 16 vCPUs (AMD EPYC).", "r²SCAN+U single point with independent-particle optics (24 atoms, 144 k-points, 72-point k-mesh for the optics, 217 bands, k·p interpolation between the k-points, spin-polarised): 2.4 min on 16 vCPUs (AMD EPYC).", "r²SCAN+U single point with independent-particle optics (24 atoms, 144 k-points, 1 k-point for the optics, 70 empty bands, spin-polarised): 3.4 min on 16 vCPUs (AMD EPYC).", "Together these used 2.0 vCPU-hours."]}}